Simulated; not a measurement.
{"series": "Responses to fields and strains: HfO2 with 2n La on cation sites, n Ce on cation sites and n anion vacancies, in a cell of 32 formula units, stress-free", "what_changes": "the number n", "about": "These values are gathered from the members' own records, and the series may have further members that aren't given here. A pair of members is compared in the methods that have both. The methods disagree on it if two put it in opposite orders, each by more than any stated margin, and it's otherwise too close to tell if one is within that margin. Signs are counted likewise. A percentage is null where the mean size is within the margin. Agreement between methods doesn't show that they're right.", "quantities": [{"quantity": "the polar phase's mean static permittivity", "methods_and_checks": ["DFT, for one domain at 0 K, from structures that the learned potential PET-MAD proposed. Each functional has its own relaxations. Against measurements, the static permittivity of stress-free cells in r²SCAN+rVV10 had errors of −31 to +145% (8 values) in HfO2 and its alloys and −11 to +27% (6 values) in ZrO2 and its alloys."], "members": [{"member": "n = 0 (Hf32O64)", "r²SCAN+rVV10": 20.9, "r²SCAN": 21.6, "PBEsol": 22.3, "LDA": 21.1, "HSE06": 20.8}, {"member": "n = 1 (Hf29La2CeO63)", "r²SCAN+rVV10": 22.7, "r²SCAN": 23.5, "PBEsol": 24.2, "LDA": 22.9, "HSE06": 22.7}, {"member": "n = 2 (Hf26La4Ce2O62)", "note": "In every method the polar cell lies 35 to 38% of the way from the pure phase to the tetragonal phase, so its piezoelectric constants can be far from an undistorted one's.", "r²SCAN+rVV10": 24.8, "r²SCAN": 26.1, "PBEsol": 26.7, "LDA": 25.6, "HSE06": 25.5}], "agreement": {"margin": 0.2, "all methods": {"on_each_member's_sign": {"agree": 3, "disagree": 0}, "on_each_pair's_order": {"agree": 3, "disagree": 0}}, "r²SCAN against r²SCAN+rVV10": {"on_each_member's_sign": {"agree": 3, "disagree": 0}, "on_each_pair's_order": {"agree": 3, "disagree": 0}, "mean_difference": 0.933, "mean_absolute_difference_as_percent_of_the_mean_size": 4.1, "mean_absolute_difference_in_changes_between_members_as_percent_of_their_mean_size": 15.4}, "PBEsol against r²SCAN+rVV10": {"on_each_member's_sign": {"agree": 3, "disagree": 0}, "on_each_pair's_order": {"agree": 3, "disagree": 0}, "mean_difference": 1.6, "mean_absolute_difference_as_percent_of_the_mean_size": 7.0, "mean_absolute_difference_in_changes_between_members_as_percent_of_their_mean_size": 12.8}, "LDA against r²SCAN+rVV10": {"on_each_member's_sign": {"agree": 3, "disagree": 0}, "on_each_pair's_order": {"agree": 3, "disagree": 0}, "mean_difference": 0.4, "mean_absolute_difference_as_percent_of_the_mean_size": 1.8, "mean_absolute_difference_in_changes_between_members_as_percent_of_their_mean_size": 15.4}, "HSE06 against r²SCAN+rVV10": {"on_each_member's_sign": {"agree": 3, "disagree": 0}, "on_each_pair's_order": {"agree": 3, "disagree": 0}, "mean_difference": 0.2, "mean_absolute_difference_as_percent_of_the_mean_size": 1.2, "mean_absolute_difference_in_changes_between_members_as_percent_of_their_mean_size": 20.5}}}, {"quantity": "the polar phase's e33, in C/m²", "methods_and_checks": ["DFT, for one domain at 0 K, from structures that the learned potential PET-MAD proposed. Each functional has its own relaxations. Signs are for an axis along the polarisation, as counted from the fluorite structure. This quantity wasn't checked against measurements in HfO2 or ZrO2."], "members": [{"member": "n = 0 (Hf32O64)", "r²SCAN+rVV10": -1.4, "r²SCAN": -1.27, "PBEsol": -1.34, "LDA": -1.47, "HSE06": -1.3}, {"member": "n = 1 (Hf29La2CeO63)", "r²SCAN+rVV10": -1.5, "r²SCAN": -1.39, "PBEsol": -1.4, "LDA": -1.49, "HSE06": -1.41}, {"member": "n = 2 (Hf26La4Ce2O62)", "note": "In every method the polar cell lies 35 to 38% of the way from the pure phase to the tetragonal phase, so its piezoelectric constants can be far from an undistorted one's.", "r²SCAN": -0.77, "PBEsol": -0.67, "LDA": -0.69, "HSE06": -0.95}]}, {"quantity": "the polar phase's d33 with its plane clamped, in pm/V", "methods_and_checks": ["DFT, for one domain at 0 K, from structures that the learned potential PET-MAD proposed. Each functional has its own relaxations. Signs are for an axis along the polarisation, as counted from the fluorite structure. This quantity wasn't checked against measurements in HfO2 or ZrO2."], "members": [{"member": "n = 0 (Hf32O64)", "r²SCAN+rVV10": -3.42, "r²SCAN": -3.1, "PBEsol": -3.42, "LDA": -3.64, "HSE06": -3.11}, {"member": "n = 1 (Hf29La2CeO63)", "r²SCAN+rVV10": -4.06, "r²SCAN": -3.77, "PBEsol": -3.92, "LDA": -4.0, "HSE06": -3.76}, {"member": "n = 2 (Hf26La4Ce2O62)", "note": "In every method the polar cell lies 35 to 38% of the way from the pure phase to the tetragonal phase, so its piezoelectric constants can be far from an undistorted one's.", "r²SCAN": -2.07, "PBEsol": -1.82, "LDA": -1.78, "HSE06": -2.53}]}, {"quantity": "the tetragonal phase's mean static permittivity", "methods_and_checks": ["DFT, for one domain at 0 K, from structures that the learned potential PET-MAD proposed. Each functional has its own relaxations. Against measurements, the static permittivity of stress-free cells in r²SCAN+rVV10 had errors of −31 to +145% (8 values) in HfO2 and its alloys and −11 to +27% (6 values) in ZrO2 and its alloys."], "members": [{"member": "n = 0 (Hf32O64)", "r²SCAN+rVV10": 79.6, "r²SCAN": 122.1, "PBEsol": 85.4, "LDA": 56.2, "HSE06": 81.3}, {"member": "n = 1 (Hf29La2CeO63)", "note": "In every method the tetragonal cell has distorted with the cell's own period, and only 28 to 32% of the Hf and Zr that could have eight bonds keep them. That can halve its permittivity.", "r²SCAN+rVV10": 28.9, "PBEsol": 30.6, "LDA": 27.4}, {"member": "n = 2 (Hf26La4Ce2O62)", "note": "In every method the tetragonal cell has distorted with the cell's own period, and only 10 to 41% of the Hf and Zr that could have eight bonds keep them. That can halve its permittivity. In r²SCAN+rVV10 the tetragonal cell would deform if it were wholly free, so its permittivity is only that of a held cell. The other methods weren't tested for that.", "PBEsol": 29.1, "LDA": 29.7, "HSE06": 25.9}]}, {"quantity": "the monoclinic phase's mean static permittivity", "methods_and_checks": ["DFT, for one domain at 0 K, from structures that the learned potential PET-MAD proposed. Each functional has its own relaxations. Against measurements, the static permittivity of stress-free cells in r²SCAN+rVV10 had errors of −31 to +145% (8 values) in HfO2 and its alloys and −11 to +27% (6 values) in ZrO2 and its alloys."], "members": [{"member": "n = 0 (Hf32O64)", "r²SCAN+rVV10": 17.3, "r²SCAN": 17.6, "PBEsol": 18.2, "LDA": 17.5, "HSE06": 17.0}, {"member": "n = 1 (Hf29La2CeO63)", "r²SCAN+rVV10": 18.8, "r²SCAN": 19.4, "PBEsol": 19.9, "LDA": 18.8, "HSE06": 18.8}, {"member": "n = 2 (Hf26La4Ce2O62)", "r²SCAN+rVV10": 20.1, "r²SCAN": 20.8, "PBEsol": 21.2, "LDA": 19.9, "HSE06": 20.1}], "agreement": {"margin": 0.2, "all methods": {"on_each_member's_sign": {"agree": 3, "disagree": 0}, "on_each_pair's_order": {"agree": 3, "disagree": 0}}, "r²SCAN against r²SCAN+rVV10": {"on_each_member's_sign": {"agree": 3, "disagree": 0}, "on_each_pair's_order": {"agree": 3, "disagree": 0}, "mean_difference": 0.533, "mean_absolute_difference_as_percent_of_the_mean_size": 2.8, "mean_absolute_difference_in_changes_between_members_as_percent_of_their_mean_size": 14.3}, "PBEsol against r²SCAN+rVV10": {"on_each_member's_sign": {"agree": 3, "disagree": 0}, "on_each_pair's_order": {"agree": 3, "disagree": 0}, "mean_difference": 1.03, "mean_absolute_difference_as_percent_of_the_mean_size": 5.5, "mean_absolute_difference_in_changes_between_members_as_percent_of_their_mean_size": 7.1}, "LDA against r²SCAN+rVV10": {"on_each_member's_sign": {"agree": 3, "disagree": 0}, "on_each_pair's_order": {"agree": 3, "disagree": 0}, "mean_difference": 0.0, "mean_absolute_difference_as_percent_of_the_mean_size": 0.7, "mean_absolute_difference_in_changes_between_members_as_percent_of_their_mean_size": 14.3}, "HSE06 against r²SCAN+rVV10": {"on_each_member's_sign": {"agree": 3, "disagree": 0}, "on_each_pair's_order": {"agree": 3, "disagree": 0}, "mean_difference": -0.1, "mean_absolute_difference_as_percent_of_the_mean_size": 0.5, "mean_absolute_difference_in_changes_between_members_as_percent_of_their_mean_size": 10.7}}}]}